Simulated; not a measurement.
{"formula": "ScBi", "space_group": "Fm-3m", "property": "optical response and colour of a metal", "method": {"name": "r²SCAN+rVV10", "program": "dft", "known_error": "In our tests on 21 metals, its reflectance near 633 nm missed the measured one by 4 percentage points in the median, but by 19 to 28 in copper, TiN and AuAl₂, and in an earlier test by 38 in VN."}, "notes": ["The spectrum is that of independent particles, without local fields or spin–orbit coupling. The free electrons' damping isn't calculated, but taken as 0.1 eV. The transitions between bands are smeared by 0.1 eV, and their lifetimes, which would smooth peaks and dips, are left out.", "A reflectance is a flat surface's at normal incidence, and the colour is that of its mirror reflection in daylight. They and ε are means over polarisations. The film is free-standing and has that mean ε, and the sunlight is AM1.5G. The sphere is far smaller than the wavelength, and a value for a range is a mean over photon energy.", "The lowest plasmon is taken as the first energy at which ε₁ rises through zero with an ε₂ under 2, or under 5 if that zero is sharp. The strongest peak of energy loss can lie far higher. Over 8 eV ε₁ often grazes zero, so the plasmon can be many eV wide, and another zero could have counted. Its energy hasn't been tested against measurement.", "The remaining notes are on the crystal's structure and ground state.", "A real form can lie above another if it is made at high pressure or temperature. DFT can also misrank two forms, as r²SCAN puts rutile above anatase, and hcp Co above bcc."], "values": {"unscreened_plasma_energy_of_free_electrons_eV": 2.57, "lowest_plasmon_eV": 15.37, "interband_onset_eV": null, "reflectance_percent": {"450 nm": 48, "550 nm": 47, "633 nm": 47, "650 nm": 47}, "permittivity_at_633_nm": {"ε1": 9.1, "ε2": 18}, "interband_ε2": {"0.5 eV": 7.8, "0.75 eV": 6.3, "1 eV": 14, "1.25 eV": 17, "1.5 eV": 19, "2 eV": 18, "3 eV": 16, "5 eV": 8.2}, "colour_CIELAB": {"L*": 74, "a*": 1, "b*": -1, "C*": 1}, "sunlight_absorbed_by_an_opaque_piece_percent": 53, "daylight_through_a_10_nm_film_percent": 25, "absorption_of_a_small_sphere_in_water_um2_per_um3": {"400 to 700 nm": 12, "700 to 1350 nm": 3.8}, "mean_interband_ε2_from_800_to_2500_nm": 13}, "structure": {"cell": {"a": 5.983}, "sites": [["Sc", "4a", 0, 0, 0], ["Bi", "4b", 0.5, 0.5, 0.5]], "relaxed_in": "r²SCAN+rVV10", "starting_structure": "a calculated one from the Materials Project"}, "ground_state": {"method": "r²SCAN+rVV10", "program": "dft", "energy_above_hull_meV_per_atom": 6, "magnetic_order": "none"}, "notes_on_the_results": {"notes": ["The mean ε₁ first rises through zero at 0.55 eV, but with an ε₂ of 10 that is too damped to count as a plasmon. The lowest zero that is sharp, or has little loss, is the plasmon at 15.37 eV.", "Up to 8 eV, the mean ε₂ of the transitions between bands has local peaks of 19 at 1.6 eV and 13 at 5.6 eV. It is already over 1 at 0.3 eV, the lowest energy that is looked at, so no onset is given. A clear window, in which it stays under 1 just above the plasmon, is looked for only where the plasmon lies under 5 eV.", "The absorption of a small sphere of it in water has no strong, clear peak between 0.5 and 5 eV, but rises to 59 μm² per μm³ by 5 eV. The sphere's plasmon needs ε₁ near −3.5 and a small ε₂.", "The remaining notes are on the crystal's structure and ground state.", "The crystal lies 6 meV per atom above another structure of this formula, one from our own calculations in space group P6_3/mmc."]}, "run_times": {"this_property": ["r²SCAN+rVV10 single point with independent-particle optics (2 atoms, 10×10×10 k-mesh, 21 empty bands): 29 s on 4 vCPUs (Intel Xeon)."]}}